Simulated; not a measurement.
{"title": "K dissolved in Ti₅Si₃", "series": ["Guests in Ti₅Si₃, on the Si site", "Guests in Ti₅Si₃, on the Ti site", "K in silicides, on a metal's site", "K in silicides, on a non-metal's site"], "method": "Plane-wave PAW DFT in our DFT code, in a neutral periodic cell of the ideal crystal, of fixed size, at 0 K, with no zero-point energy or spin–orbit coupling. The learned potential PET-OMat-S 1.0 proposed starting structures, and gives none of the values. r²SCAN relaxed them with quicker settings: a 2×2×2 k-mesh, a smearing of 0.2 eV, coarser grids, larger cores for a host's late metals, and plane waves that fade out around 390 eV. r²SCAN's energies are single points at those structures, on a 5×5×5 mesh (interpolated from a coarser one) with that cutoff at 390 eV and a search for lower electronic and magnetic states, and are extrapolated from a smearing of 0.1 eV to none. PBEsol, RPBE and optB86b-vdW gave single points on the coarse mesh, with spin only where r²SCAN has moments and with those structures stretched to each one's own lattice, and take r²SCAN's correction for the mesh.", "definitions": "A solution energy is that of putting one guest atom in the crystal, and is positive where that costs energy. The guest comes from body-centred cubic K. A removed host atom goes to a reservoir at either of two limits. Each is where the host meets that pure element (hexagonal close-packed Ti; diamond-cubic Si) or, if that comes first, where the other element's vacancies cost nothing. Each method has its own limits, which are named as in r²SCAN. These are outer bounds, which ignore antisites, the host's other compounds and any that the guest would form. A relaxation volume is by how much the defect would swell the crystal at a fixed shape (which the bulk modulus also assumes), from the cell's pressure. The strain energy is roughly what that swelling would take off the solution energy, and hasn't been taken off. A route's highest saddle includes the making of any vacancy, and so is its activation energy in equilibrium, along its easiest direction. Routes and sites that aren't listed aren't compared, and may be lower.", "known_errors": "These solution energies haven't been checked against measurements. In compounds, activation energies were on average 51% off the measured ones, and 9 of 10 were too high. That misses our mark for the values. In tests, a final mesh 1.6 times as dense moved 9 solution energies by 0.03 eV on average (0.9% of their size, and 0.06 eV at most). Cells of twice the size moved 15 solution energies by 0.05 eV on average (1.4% of their size, and 0.19 eV at most). VASP in our DFT code's place moved 9 solution energies by 0.01 eV on average (0.3% of their size, and 0.03 eV at most).", "host": {"name": "Ti₅Si₃", "structure": "Mn₅Si₃ type", "space_group": "P6_3/mcm (193)", "r²SCAN lattice constants, Å": [7.444, 7.444, 5.113], "r²SCAN bulk modulus, GPa": 148, "supercell": "144 sites, at least 12.89 Å from their images", "formation energy, eV per atom": {"r²SCAN": -0.81, "PBEsol": -0.84, "RPBE": -0.75, "optB86b-vdW": -0.78}, "r²SCAN chemical potentials, in eV from the pure elements'": {"Ti-rich": {"Ti": 0.0, "Si": -2.17}, "Si-rich": {"Ti": -1.3, "Si": 0.0}}}, "sites": {"on the Ti site": {"solution energy, eV": {"against pure Ti": {"r²SCAN": 5.35, "PBEsol": 5.22, "RPBE": 5.25, "optB86b-vdW": 4.94}, "Ti-rich": {"r²SCAN": 5.35, "PBEsol": 5.22, "RPBE": 5.25, "optB86b-vdW": 4.94}, "Si-rich": {"r²SCAN": 4.05, "PBEsol": 3.88, "RPBE": 4.05, "optB86b-vdW": 3.7}}, "agreement": "r²SCAN, PBEsol, RPBE and optB86b-vdW put its value against pure Ti from 4.94 to 5.35 eV, a spread of 8% of r²SCAN's value.", "in r²SCAN": {"guest's nearest atoms' distances, Å": {"Si": [2.73, 2.73, 3.11, 3.11, 3.18], "Ti": [2.97, 2.97, 3.18, 3.18, 3.18, 3.18, 3.41, 3.41, 3.41, 3.42]}, "guest's moment, μB": 0.0, "relaxation volume, Å³": 15.1, "those distances in the perfect crystal, Å": {"Si": [2.56, 2.56, 2.66, 2.77, 2.77], "Ti": [3.12, 3.12, 3.12, 3.12, 3.16, 3.16, 3.16, 3.16, 3.23, 3.23]}, "guest's distance from the site, Å": 0.47, "largest move of a host atom, Å": 0.21, "strain energy of the fixed cell, eV": 0.05, "atoms around the guest (x y z from it, Å)": "Si -2.30 -1.47 -0.01; Si 2.43 1.26 -0.01; Ti 0.31 2.95 0.00; Ti -2.71 1.21 0.00; Si 0.76 -1.32 2.71; Si 0.76 -1.32 -2.71; Si 1.59 -2.75 0.00; Ti -1.67 -0.42 2.67; Ti -1.66 -0.42 -2.68; Ti 1.19 1.23 2.68; Ti 1.20 1.23 -2.68; Ti -0.68 -3.08 1.30; Ti 3.01 -0.95 1.30; Ti -0.68 -3.08 -1.30; Ti 3.01 -0.95 -1.30", "each Wyckoff site's energy over the lowest, with the quicker settings, eV": [["4d", 1.59], ["6g", 0.0]]}}, "on the Si site": {"solution energy, eV": {"against pure Si": {"r²SCAN": 8.19, "PBEsol": 7.98, "RPBE": 8.11, "optB86b-vdW": 7.69}, "Ti-rich": {"r²SCAN": 6.02, "PBEsol": 5.74, "RPBE": 6.11, "optB86b-vdW": 5.62}, "Si-rich": {"r²SCAN": 8.19, "PBEsol": 7.98, "RPBE": 8.11, "optB86b-vdW": 7.69}}, "agreement": "r²SCAN, PBEsol, RPBE and optB86b-vdW put its value against pure Si from 7.69 to 8.19 eV, a spread of 6% of r²SCAN's value.", "in r²SCAN": {"guest's nearest atoms' distances, Å": {"Ti": [2.5, 2.5, 2.87, 2.87, 2.87, 2.87, 2.95, 2.95, 3.19], "Si": [3.18, 3.19]}, "guest's moment, μB": 0.03, "relaxation volume, Å³": 14.1, "those distances in the perfect crystal, Å": {"Ti": [2.56, 2.56, 2.63, 2.63, 2.63, 2.63, 2.66, 2.77, 2.77], "Si": [3.02, 3.02]}, "guest's distance from the site, Å": 0.39, "largest move of a host atom, Å": 0.31, "strain energy of the fixed cell, eV": 0.04, "atoms around the guest (x y z from it, Å)": "Ti -0.70 -2.40 0.00; Ti 2.43 -0.60 0.00; Ti -2.55 -0.05 -1.31; Ti -2.55 -0.05 1.31; Ti 1.32 2.19 -1.31; Ti 1.32 2.19 1.31; Ti 0.37 -0.63 -2.86; Ti 0.37 -0.63 2.86; Si -0.99 1.72 -2.49; Si -0.99 1.72 2.49; Ti -1.59 2.76 0.00"}}}, "compared": {"Ti-rich": {"lowest of these sites": {"r²SCAN": "Ti site", "PBEsol": "Ti site", "RPBE": "Ti site", "optB86b-vdW": "Ti site"}, "each route's highest saddle over the guest on its lowest site, eV": {"by Ti vacancies": {"r²SCAN": 5.31, "PBEsol": 5.36, "RPBE": 4.89, "optB86b-vdW": 5.16}}}, "Si-rich": {"lowest of these sites": {"r²SCAN": "Ti site", "PBEsol": "Ti site", "RPBE": "Ti site", "optB86b-vdW": "Ti site"}, "each route's highest saddle over the guest on its lowest site, eV": {"by Ti vacancies": {"r²SCAN": 4.0, "PBEsol": 4.02, "RPBE": 3.69, "optB86b-vdW": 3.92}}}}, "run_times": ["r²SCAN relaxation of the perfect supercell, in our DFT code (144 atoms): 132 s on 16 vCPUs (AMD EPYC).", "r²SCAN single points at the full cutoff, on the fine mesh with a search for lower electronic states, and on the coarse mesh, in our DFT code (144 atoms): 1,320 s on 32 vCPUs (AMD EPYC).", "single points in PBEsol, RPBE, optB86b-vdW, in our DFT code (144 atoms): 230 s on 8 vCPUs (AMD EPYC).", "relaxations of a reference crystal or molecule in each functional, in our DFT code, 8 runs (2 to 16 atoms): 5 to 34 s each on 8 vCPUs (AMD EPYC).", "a search for single sites' forms with the learned potential PET-OMat-S 1.0, which only proposes structures, 2 runs (144 atoms): 40 to 124 s each on 4 vCPUs (Intel Xeon).", "r²SCAN relaxations of one site, in our DFT code, 2 runs (144 atoms): 255 to 350 s each on 8 vCPUs (AMD EPYC 9755).", "r²SCAN single points at the full cutoff, on the fine mesh with a search for lower electronic states, and on the coarse mesh, in our DFT code, 2 runs (144 atoms): 70 to 206 s each on one H100.", "single points in PBEsol, RPBE, optB86b-vdW, in our DFT code, 2 runs (144 atoms): 11 to 43 s each on one H100."]}